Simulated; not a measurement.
{"material": "amorphous SiO₂/largely crystalline HfO₂ with an oxide layer of 50% Sm and 50% Sr", "family": "dipole layers between amorphous silica and largely crystalline hafnia", "design": {"dopant": "Sm", "codopant": "Sr", "share": 50}, "added_cations_1e14_per_cm2": {"Sm": 3.63, "Sr": 3.63}, "method": "Learned potentials made this structure. NEP89 quenched the two films, and PET-MAD relaxed them, and then, with every mass set to 25 u, melted the middle of the stack at 5000 K, held it at 3200 K for 4.5 ps, cooled it to 1400 K in 9 ps and then to 100 K, and relaxed it. r²SCAN in our DFT code at 500 eV (PAW, Γ point, dipole correction) then relaxed it for up to 12 steps, towards 0.12 eV/Å. Atoms tagged 0 stayed where the potentials put them, and those tagged 2 moved as one body. The undoped stacks' and crystalline oxides' values were calculated beforehand in our DFT code, with the same PAW files. A threshold shift is the vacuum step of a blank, which is the same stack with a layer of HfO₂, less this stack's. The learned potential is poor for open 4f shells, so it melted Y in place of Sm, and only the DFT relaxation tells the two apart. There Sm is trivalent, with its 4f electrons held in the core, so their levels are left out of the gap.", "check_against_measurements": "This method missed its check: for six elements, differences between mean shifts were 0.32 V off, where 0.25 was allowed and predicting no change gives 0.44. That supports a large change's direction, and not its size. The other quantities are unchecked. No measured shift was compared for Sm. Measured with Sr alone, in other stacks: the most negative of five caps of unknown dose (Kirsch et al., Applied Physics Letters, 2008), whose shifts were 0.25 to 0.6 V in size (Sivasubramani et al., VLSI Symposium 2007).", "limits": "There is no silicon channel, gate metal or fixed charge, and the layer was put at the interface by hand. The potentials have no explicit long-range electrostatics. PET-MAD's energies favour large dipoles more than r²SCAN's do, so it probably exaggerates differences between layers. The slab's free faces can set its gap. The melt's height is fixed by an assumed volume for each oxide, which the added thickness mostly repeats.", "note": "This is one small glass. Its step scatters from glass to glass by 0.6 to 1.2 V, depending on the layer, so only the mean of many is a prediction. A state's shares are as our DFT code divides it among the atoms, and another division would give other shares.", "caution": "Some of these results are doubtful; see the notes after them.", "zero_of_the_shifts": "The blank only adds HfO₂ to HfO₂, which should shift nothing, yet its vacuum step lies 0.26 ± 0.05 V from that of the stack with no layer, for an unknown cause. So the zero of these shifts is unsure by about that much, and those from the blank were mostly more negative than the measured ones.", "threshold_shift_of_all_cells_V": {"mean": -0.923, "standard_error": 0.067, "cells": 128, "mean_from_the_stack_with_no_layer": -0.659}, "r2SCAN": {"vacuum_step_hafnia_less_silica_eV": -0.56, "slab_gap_eV": 4.345, "highest_filled_state_shares": {"O": 0.95, "Si": 0.0, "Hf": 0.05, "Sr": 0.0, "Sm": 0.0}, "lowest_empty_state_shares": {"O": 0.64, "Si": 0.09, "Hf": 0.05, "Sr": 0.1, "Sm": 0.12}, "threshold_shift_V": -1.13, "largest_force_left_eV_per_angstrom": 0.051, "dopants": {"Sm": {"effective_coordination_number": 5.32, "oxygen_bond_angstrom": 2.314, "share_of_its_oxygens_on_Si": 0.31, "share_of_its_oxygens_on_Hf": 0.69}, "Sr": {"effective_coordination_number": 4.62, "oxygen_bond_angstrom": 2.489, "share_of_its_oxygens_on_Si": 0.53, "share_of_its_oxygens_on_Hf": 0.53}}, "Si_O_Si_bridges": 43, "oxygens_on_one_Si": 10, "O_O_bonds": 0}, "structure_from_the_learned_potentials": {"cell_angstrom": [10.5, 10.5, 29.0], "elements": "O O O O O O O O O Si O O Si Si O Si Si Si O O O O O O O Si O O O O O Si O O O O O O O O O O Si Si Si O Si O O O Si O O O Si Si O O Si Si Si O Si O Si Si O O Si O Si Si O Hf O O O O O O O Hf Hf O O O Hf Hf O Hf O O O Hf Hf O Hf O O O Hf O O O O O O Hf O O O O Hf O O Hf O Hf Hf O O O O Hf O Hf O O O O O Hf O Hf Hf O Hf Hf O Hf O Hf O O Sr O Sr O Sm O Sr O O O O Sm Sm Sr O O O Sm", "tags": "100100010010101110101101110110001101111000110010000000101110111110110000222121121221112121122211111112121211212221111122122112111222221221222122111111111111111111", "positions_angstrom": [[2.743, 2.763, 10.084], [7.977, 2.748, 6.861], [0.426, 9.484, 7.443], [2.743, 9.715, 12.262], [2.584, 2.646, 5.733], [4.185, 0.449, 6.194], [9.515, 9.741, 5.256], [1.546, 5.749, 9.828], [2.039, 4.202, 7.759], [7.746, 1.691, 8.056], [0.066, 9.371, 12.076], [6.371, 1.012, 7.599], [2.515, 1.257, 9.502], [0.568, 9.525, 5.816], [6.083, 6.434, 10.651], [5.372, 5.235, 9.703], [1.554, 5.845, 11.44], [9.56, 9.828, 8.231], [6.242, 10.194, 10.367], [1.297, 8.131, 5.319], [8.582, 6.148, 10.092], [3.915, 0.498, 9.715], [8.597, 4.931, 5.619], [8.092, 8.222, 11.582], [7.458, 1.994, 9.659], [3.479, 3.461, 11.35], [0.085, 3.268, 6.231], [9.712, 6.816, 14.26], [8.45, 1.044, 15.353], [8.351, 9.051, 7.475], [9.152, 0.88, 8.06], [5.559, 10.349, 6.852], [2.56, 4.669, 11.957], [7.91, 5.845, 12.594], [2.138, 6.81, 7.495], [1.376, 0.623, 10.517], [9.677, 9.16, 9.667], [6.635, 1.59, 12.282], [0.09, 5.625, 12.076], [9.245, 4.48, 8.203], [2.243, 1.184, 7.885], [7.773, 6.522, 7.57], [7.599, 6.698, 11.254], [3.504, 8.304, 11.939], [9.147, 3.828, 6.695], [1.614, 5.299, 5.436], [7.113, 0.66, 16.136], [8.038, 7.598, 5.233], [1.598, 0.23, 5.483], [6.657, 4.666, 8.83], [1.607, 3.85, 6.241], [4.051, 5.562, 8.753], [10.165, 6.702, 6.599], [6.602, 9.758, 5.712], [7.11, 0.961, 10.892], [1.216, 6.734, 6.16], [1.042, 0.922, 13.31], [9.351, 4.129, 13.957], [4.872, 9.704, 9.633], [2.69, 1.112, 6.316], [9.442, 5.579, 13.268], [2.252, 7.232, 11.87], [9.219, 9.323, 11.185], [4.154, 8.498, 10.428], [1.33, 10.451, 12.044], [8.066, 5.465, 8.751], [4.863, 4.168, 10.815], [8.575, 0.311, 11.342], [8.619, 6.443, 6.197], [5.19, 9.317, 8.084], [2.451, 5.576, 8.507], [8.099, 9.102, 5.863], [5.57, 3.941, 21.949], [4.101, 7.442, 23.337], [2.805, 2.195, 23.712], [4.162, 5.806, 19.521], [5.247, 9.191, 23.762], [7.156, 7.012, 17.843], [0.524, 2.374, 16.416], [8.1, 3.943, 21.759], [0.106, 5.558, 16.692], [6.687, 5.691, 22.24], [1.436, 2.194, 22.237], [1.61, 2.106, 20.125], [9.055, 2.818, 18.636], [4.355, 7.64, 17.558], [1.437, 9.193, 22.234], [0.326, 5.942, 18.644], [10.498, 2.191, 23.763], [3.117, 0.418, 19.571], [5.915, 5.867, 15.711], [2.806, 9.196, 23.709], [2.804, 5.697, 23.71], [4.1, 0.441, 23.339], [7.65, 3.938, 19.599], [4.059, 2.343, 19.271], [3.029, 4.128, 19.607], [3.405, 2.425, 15.759], [6.093, 1.943, 15.732], [4.274, 0.439, 17.59], [4.301, 9.36, 16.424], [2.85, 7.443, 21.752], [1.699, 7.406, 18.086], [5.245, 5.691, 23.762], [1.691, 9.247, 20.024], [8.055, 5.694, 23.716], [6.915, 2.126, 20.174], [4.802, 2.488, 17.314], [0.32, 3.944, 21.95], [7.226, 9.18, 20.024], [0.321, 7.444, 21.949], [10.499, 9.193, 23.762], [9.351, 7.443, 23.342], [1.701, 0.507, 17.992], [9.092, 5.393, 19.416], [5.462, 5.899, 17.589], [9.834, 7.802, 19.069], [0.553, 9.207, 18.123], [4.099, 3.94, 23.34], [8.101, 0.443, 21.757], [1.676, 5.756, 20.17], [8.057, 2.195, 23.717], [8.102, 7.442, 21.758], [0.404, 2.07, 18.461], [1.363, 4.005, 18.406], [6.688, 2.193, 22.242], [4.216, 9.287, 19.752], [7.142, 0.738, 17.749], [3.852, 4.31, 17.505], [2.85, 0.443, 21.753], [5.572, 0.443, 21.95], [9.353, 0.442, 23.34], [0.322, 0.443, 21.946], [1.436, 5.694, 22.236], [3.19, 7.609, 19.557], [5.247, 2.192, 23.767], [6.688, 9.192, 22.239], [7.941, 0.479, 19.543], [5.574, 7.442, 21.949], [9.35, 3.942, 23.343], [8.056, 9.195, 23.715], [7.984, 7.285, 19.613], [2.848, 3.943, 21.755], [10.498, 5.693, 23.764], [8.632, 3.62, 16.252], [3.812, 2.584, 12.622], [7.89, 7.77, 15.653], [6.351, 9.761, 15.728], [1.982, 4.152, 16.211], [6.437, 3.916, 17.929], [9.219, 1.833, 13.263], [4.553, 7.881, 13.033], [3.851, 10.403, 14.755], [2.464, 5.811, 14.991], [6.736, 5.702, 20.163], [1.889, 0.743, 15.476], [1.005, 7.306, 15.524], [4.511, 5.688, 13.778], [9.818, 0.254, 18.93], [10.054, 8.771, 16.484], [2.234, 9.161, 16.246], [5.003, 1.366, 13.83]]}, "structure_after_r2SCAN": {"cell_angstrom": [10.5, 10.5, 29.0], "elements": "O O O O O O O O O Si O O Si Si O Si Si Si O O O O O O O Si O O O O O Si O O O O O O O O O O Si Si Si O Si O O O Si O O O Si Si O O Si Si Si O Si O Si Si O O Si O Si Si O Hf O O O O O O O Hf Hf O O O Hf Hf O Hf O O O Hf Hf O Hf O O O Hf O O O O O O Hf O O O O Hf O O Hf O Hf Hf O O O O Hf O Hf O O O O O Hf O Hf Hf O Hf Hf O Hf O Hf O O Sr O Sr O Sm O Sr O O O O Sm Sm Sr O O O Sm", "tags": "100100010010101110101101110110001101111000110010000000101110111110110000222121121221112121122211111112121211212221111122122112111222221221222122111111111111111111", "positions_angstrom": [[2.705, 2.776, 10.044], [7.977, 2.748, 6.861], [0.426, 9.484, 7.443], [2.725, 9.691, 12.253], [2.584, 2.646, 5.733], [4.185, 0.449, 6.194], [9.515, 9.741, 5.256], [1.554, 5.757, 9.823], [2.039, 4.202, 7.759], [7.746, 1.691, 8.056], [0.08, 9.329, 12.037], [6.371, 1.012, 7.599], [2.525, 1.26, 9.488], [0.568, 9.525, 5.816], [6.071, 6.422, 10.655], [5.366, 5.226, 9.702], [1.591, 5.852, 11.435], [9.56, 9.828, 8.231], [6.256, 10.242, 10.364], [1.297, 8.131, 5.319], [8.575, 6.161, 10.083], [3.951, 0.552, 9.693], [8.597, 4.931, 5.619], [8.07, 8.243, 11.558], [7.478, 2.033, 9.637], [3.452, 3.436, 11.327], [0.085, 3.268, 6.231], [9.726, 6.925, 14.191], [8.618, 1.128, 15.2], [8.351, 9.051, 7.475], [9.152, 0.88, 8.06], [5.559, 10.349, 6.852], [2.524, 4.624, 11.95], [7.921, 5.867, 12.573], [2.138, 6.81, 7.495], [1.386, 0.569, 10.447], [9.675, 9.124, 9.646], [6.754, 1.711, 12.235], [0.105, 5.725, 12.034], [9.245, 4.48, 8.203], [2.243, 1.184, 7.885], [7.773, 6.522, 7.57], [7.59, 6.716, 11.237], [3.556, 8.327, 11.907], [9.147, 3.828, 6.695], [1.614, 5.299, 5.436], [7.31, 0.781, 16.039], [8.038, 7.598, 5.233], [1.598, 0.23, 5.483], [6.657, 4.666, 8.83], [1.607, 3.85, 6.241], [4.051, 5.562, 8.753], [10.165, 6.702, 6.599], [6.602, 9.758, 5.712], [7.151, 0.999, 10.871], [1.216, 6.734, 6.16], [1.02, 0.954, 13.182], [9.444, 4.219, 13.913], [4.89, 9.746, 9.626], [2.69, 1.112, 6.316], [9.469, 5.668, 13.234], [2.355, 7.203, 11.856], [9.223, 9.314, 11.163], [4.156, 8.536, 10.385], [1.327, 10.431, 11.978], [8.066, 5.465, 8.751], [4.837, 4.167, 10.81], [8.61, 0.315, 11.286], [8.619, 6.443, 6.197], [5.19, 9.317, 8.084], [2.451, 5.576, 8.507], [8.099, 9.102, 5.863], [5.752, 4.057, 21.852], [4.282, 7.558, 23.239], [2.987, 2.311, 23.614], [4.322, 5.903, 19.42], [5.429, 9.308, 23.664], [7.298, 7.162, 17.754], [0.605, 2.478, 16.357], [8.282, 4.059, 21.662], [0.238, 5.683, 16.578], [6.869, 5.808, 22.142], [1.618, 2.311, 22.139], [1.79, 2.245, 20.038], [9.211, 2.909, 18.587], [4.502, 7.71, 17.456], [1.619, 9.31, 22.137], [0.482, 6.036, 18.536], [10.68, 2.308, 23.666], [3.291, 0.536, 19.483], [6.076, 5.972, 15.619], [2.988, 9.312, 23.611], [2.986, 5.814, 23.613], [4.282, 0.558, 23.242], [7.812, 4.05, 19.527], [4.231, 2.465, 19.201], [3.18, 4.236, 19.516], [3.629, 2.456, 15.64], [6.338, 2.118, 15.736], [4.475, 0.566, 17.521], [4.456, 9.46, 16.4], [3.032, 7.56, 21.654], [1.848, 7.481, 17.989], [5.427, 5.807, 23.664], [1.86, 9.35, 19.929], [8.237, 5.81, 23.618], [7.073, 2.23, 20.072], [4.981, 2.609, 17.26], [0.502, 4.06, 21.852], [7.408, 9.298, 19.932], [0.503, 7.56, 21.851], [10.681, 9.309, 23.664], [9.533, 7.559, 23.244], [1.876, 0.652, 17.919], [9.247, 5.507, 19.312], [5.635, 6.006, 17.502], [9.984, 7.903, 18.911], [0.738, 9.324, 18.046], [4.281, 4.057, 23.242], [8.282, 0.559, 21.66], [1.836, 5.872, 20.071], [8.239, 2.311, 23.619], [8.284, 7.558, 21.66], [0.558, 2.181, 18.395], [1.52, 4.117, 18.305], [6.87, 2.31, 22.144], [4.36, 9.38, 19.612], [7.417, 0.754, 17.641], [4.021, 4.406, 17.406], [3.032, 0.56, 21.656], [5.754, 0.56, 21.852], [9.535, 0.558, 23.243], [0.504, 0.559, 21.848], [1.618, 5.811, 22.138], [3.335, 7.694, 19.461], [5.429, 2.308, 23.669], [6.87, 9.309, 22.142], [8.139, 0.593, 19.47], [5.756, 7.558, 21.851], [9.532, 4.059, 23.246], [8.238, 9.312, 23.617], [8.153, 7.402, 19.517], [3.03, 4.06, 21.658], [10.68, 5.81, 23.667], [8.782, 3.711, 16.202], [3.783, 2.486, 12.535], [8.042, 7.963, 15.612], [6.466, 9.943, 15.584], [2.148, 4.226, 16.047], [6.612, 4.038, 17.849], [9.274, 1.967, 13.115], [4.676, 7.949, 12.94], [3.922, 10.345, 14.678], [2.672, 5.926, 14.805], [6.9, 5.824, 20.061], [1.922, 0.769, 15.391], [1.17, 7.433, 15.377], [4.736, 5.756, 13.655], [10.022, 0.365, 18.895], [10.245, 9.043, 16.361], [2.406, 9.257, 16.322], [5.114, 1.418, 13.868]]}, "notes_on_the_results": {"known_limit": "Where our DFT code holds a lanthanide's 4f shell in the core, it uses pslibrary's PAW files with an added f projector. That projector was set by agreement with VASP, so a repeat in VASP isn't wholly independent. "}, "run_times": ["melt and quench of 2 cells with the learned potential PET-MAD, 64 runs (162 atoms): 2,085 to 5,682 s each on 4 vCPUs (AMD EPYC, Intel Xeon).", "r²SCAN relaxation in our DFT code, 128 runs (162 atoms): 158 to 825 s each on 16 vCPUs (AMD EPYC, Intel Xeon).", "HSE06 single point in our DFT code, 4 runs (162 atoms): 717 to 1,024 s each on 16 vCPUs (Intel Xeon)."]}